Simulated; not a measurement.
{"formula": "LaRuRh2B", "space_group": "P4/mmm", "property": "Mössbauer parameters", "of": {"nucleus": "99Ru"}, "method": {"name": "r²SCAN", "program": "dft", "known_error": "In our tests its isomer shifts missed 11 measured ones by 0.06 mm/s on average, of a range of 1.9."}, "notes": ["The parameters are for atoms at rest. Velocities are for the γ ray of 89.4 keV. The coupling is eQVzz, for the excited level's tabulated quadrupole moment Q of +231 mb (Stone, IAEA, INDC(NDS)-0833, 2021).", "The isomer shift is against Ru metal, from the density at the nucleus by a straight line that is fitted to the measured shifts of 11 sites. Four of those are complex ions, which we calculated in salts of our own choice. We haven't compared this nucleus's calculated couplings with measured ones."], "structure": {"cell": {"a": 4.246, "c": 4.278}, "sites": [["La", "1a", 0, 0, 0], ["Ru", "1c", 0.5, 0.5, 0], ["Rh", "2e", 0, 0.5, 0.5], ["B", "1d", 0.5, 0.5, 0.5]], "relaxed_in": "r²SCAN", "starting_structure": "a calculated one from the Alexandria database"}, "values": {"sites": {"Ru": {"isomer_shift_mm_per_s": -0.42, "quadrupole_coupling_mm_per_s": -0.74, "Vzz_1e21_V_per_m2": -9.52, "asymmetry": 0, "Vzz_axis": "along c (towards a neighbouring B)"}}}, "ground_state": {"method": "r²SCAN", "program": "dft", "energy_above_hull_meV_per_atom": 104, "magnetic_order": "none"}, "notes_on_the_results": {"notes": ["By Löwdin's projections, Ru's d orbitals hold 7.34 electrons, and dxy + dx²−y² − (dxz + dyz)/2 − dz² is +0.35, with z along the axis of Vzz. These counts move charge from anions to cations, so they compare only between sites with like neighbours, and to about 0.03 electron. A positive imbalance makes Vzz more positive, but uneven p orbitals, which aren't counted, often outweigh it."]}, "run_times": {"this_property": ["r²SCAN single point with electric field gradients, 2 runs (5 atoms): 27 s (2,420 k-points) and 47 s (5,096 k-points) on 4 vCPUs (Intel Xeon).", "r²SCAN single point (5 atoms, 1,024 k-points): 16 s on 4 vCPUs (Intel Xeon).", "Together these used 6.0 vCPU-minutes."]}}